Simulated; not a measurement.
{"formula": "La2MnNiSi4", "space_group": "Amm2", "property": "magnetic ground state among collinear orders", "method": {"name": "r²SCAN", "program": "dft", "known_error": "On metals of V to Ni other than oxides and halides in our tests, it told rightly whether a magnet has a net moment or is an antiferromagnet in 82 of 96, made strong magnets' net moments 14% too large on average, and gave moments to 13 of 22 that have no magnetic order. Its competing phases and elements may have used any of our builds. Put on one zero, their energies agreed within 0.13 meV per atom in nine of ten, but about one magnetic run in fifty ended in another state."}, "notes": ["The moments are spins alone, and a site's is that within a sphere whose radius is about 0.4 of its atom's shortest bond.", "A label such as La1 counts that element's sites, in the structure's order.", "Plain r²SCAN's moments in the antiferromagnetic metals that we tested were about right where the measured ones are large, but 1 to 2 μB too high where those are about 2 μB or less. Plain r²SCAN also gives moments, small or large, to many metals that have no magnetic order."], "caution": "Some of these results are doubtful; see the notes after them.", "structure": {"cell": {"a": 4.127, "b": 4.245, "c": 17.173}, "sites": [["La", "2a", 0, 0, 0], ["La", "2b", 0.5, 0, 0.2074], ["Mn", "2a", 0, 0, 0.3528], ["Ni", "2b", 0.5, 0, 0.8546], ["Si", "2a", 0, 0, 0.6391], ["Si", "2a", 0, 0, 0.7834], ["Si", "2b", 0.5, 0, 0.4252], ["Si", "2b", 0.5, 0, 0.5672]], "relaxed_in": "r²SCAN", "starting_structure": "a calculated one from the Open Quantum Materials Database"}, "values": {"magnetic_order": "antiferromagnetic", "kind_of_order_is_decided_in_this_method": true, "net_moment_μB_per_formula_unit": 0.0, "site_moments_μB": {"La1": [0.04, -0.04], "Mn": [3.37, -3.37], "Ni": [0.23, -0.23], "Si2": [0.07, -0.07], "Si3": [0.06, -0.06]}, "list_of_orders": [{"order": "the ground state's order (spins opposed in none of the Mn–Mn pairs at 4.14 Å, none at 4.24 Å and all at 8.83 Å)", "energy_meV_per_magnetic_atom": -8.1}, {"order": "spins opposed in none of the Mn–Mn pairs at 4.14 Å, none at 4.24 Å and half at 8.83 Å", "energy_meV_per_magnetic_atom": -5.0}, {"order": "parallel spins", "energy_meV_per_magnetic_atom": 0}, {"order": "spins opposed in all of the Mn–Mn pairs at 4.14 Å, none at 4.24 Å and none at 8.83 Å", "energy_meV_per_magnetic_atom": 14.7}]}, "ground_state": {"method": "r²SCAN", "program": "dft", "energy_above_hull_meV_per_atom": 42}, "notes_on_the_results": {"notes": ["By their coarse meshes of k-points, the list's energies can be several meV off.", "Spins are parallel out to 8.49 Å, and opposed in all of the Mn–Mn pairs at 8.85 Å and in none at 9.28 Å. The spins form alternating (001) layers, 8.6 Å apart.", "This is the lowest state found from seven collinear starts. The list's distances and energies, per Mn, are from rougher runs with fewer k-points, on the structure relaxed from parallel spins. With the two compared states relaxed and with the full k-points, this state lies 4.6 meV per Mn below parallel spins. The list leaves out further states, from +38 up."]}}